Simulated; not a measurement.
{"formula": "Ag6S2F3", "space_group": "P-1", "property": "relaxed structure and formation energy", "method": {"name": "r²SCAN", "program": "dft", "known_error": "On compounds other than oxides and halides in our tests, it missed measured formation enthalpies by 0.06 eV per atom and volumes by 1.6% on average. Its competing phases and elements may have used any of our builds. Put on one zero, their energies agreed within 0.13 meV per atom in nine of ten, but about one magnetic run in fifty ended in another state."}, "notes": ["A learned potential took the relaxation's first steps, and DFT finished it. No distortion of lower symmetry was looked for, except any that an order of spins or orbitals brings, so the crystal may be unstable against one.", "The hull is built from a list of measured and predicted phases of these elements, in the same method. Most of those were relaxed by a learned potential and then loosely by DFT, which in a few left the potential's cell as it was.", "In our tests the cohesive energies of 22 transition metals missed by 0.4 eV per atom on average, and a compound carries its elements' errors in proportion.", "The states at the Fermi level are averaged over about 0.1 eV.", "A label such as Ag1 counts that element's sites, in the structure's order.", "The formation energy is relative to fcc Ag, orthorhombic S₈ and F₂ molecules.", "Our list of phases has no other structure of this formula, so none was compared."], "values": {"formation_energy_eV_per_atom": -0.67, "energy_above_hull_meV_per_atom": 44, "cohesive_energy_eV_per_atom": 3.01, "band_gap_eV": 0.0, "states_at_fermi_level_per_eV_per_atom": 0.35, "unenhanced_sommerfeld_coefficient_mJ_per_K2_per_mol_of_atoms": 0.82, "density_g_per_cm3": 6.74, "volume_Å3_per_atom": 17.2, "magnetic_order": "none", "dimensions_of_bonding": 3, "is_polar": false, "nearest_neighbours_Å": {"Ag–F": 2.14, "Ag–S": 2.4}, "neighbours": {"Ag1": "2 F at 2.45 and 2.84 Å, 3 S (1 at 2.45, 1 at 2.56 and 1 at 2.85 Å) and 3 Ag (1 at 2.87, 1 at 2.93 and 1 at 3.08 Å) [1 more F at 3.16 Å]", "Ag2": "3 F (1 at 2.14, 1 at 2.69 and 1 at 2.71 Å), 1 S at 2.40 Å and 4 Ag at 2.85 to 3.23 Å", "Ag3": "3 F (1 at 2.37, 1 at 2.52 and 1 at 2.77 Å), 2 S at 2.43 and 2.46 Å and 2 Ag at 2.85 and 3.08 Å", "S": "6 Ag at 2.40 to 2.85 Å", "F1": "4 Ag (2 at 2.37 and 2 at 2.45 Å)", "F2": "6 Ag (1 at 2.14 and 5 at 2.52 to 2.84 Å)"}, "lowest_mixture_of_other_formulas": [{"formula": "Ag3SF2", "space_group": "Immm", "share_of_atoms": 0.727, "formation_energy_eV_per_atom": -0.845, "structure_is_from": "Alexandria"}, {"formula": "Ag2S", "space_group": "Cmcm", "share_of_atoms": 0.182, "formation_energy_eV_per_atom": -0.125, "structure_is_from": "the Materials Project"}, {"formula": "Ag2F", "space_group": "P-3m1", "share_of_atoms": 0.091, "formation_energy_eV_per_atom": -0.847, "structure_is_from": "the Materials Project"}], "energy_above_that_mixture_meV_per_atom": 44}, "structure": {"cell": {"a": 4.708, "b": 4.871, "c": 8.86, "alpha": 105.75, "beta": 102.97, "gamma": 92.93}, "sites": [["Ag", "2i", 0.1359, 0.5286, 0.8744], ["Ag", "2i", 0.247, 0.7463, 0.4488], ["Ag", "2i", 0.4088, 0.1287, 0.2272], ["S", "2i", 0.4183, 0.6215, 0.2067], ["F", "1a", 0, 0, 0], ["F", "2i", -0.003, 0.8056, 0.6275]], "relaxed_in": "r²SCAN", "before_relaxation": {"source": "a calculated one from the Alexandria database", "space_group": "P-1", "cell": {"a": 4.776, "b": 4.925, "c": 9.088, "alpha": 105.26, "beta": 101.9, "gamma": 90.93}, "sites": [["Ag", "2i", 0.1342, 0.519, 0.87], ["Ag", "2i", 0.2692, 0.7293, 0.4471], ["Ag", "2i", 0.3866, 0.1134, 0.2292], ["S", "2i", 0.4034, 0.6019, 0.1996], ["F", "1a", 0, 0, 0], ["F", "2i", 0.048, 0.814, 0.6366]]}}, "notes_on_the_results": {"notes": ["Through its 3 S and 2 F, Ag1 shares a face with 1 Ag, edges with 5 Ag, and corners with 10 Ag (Ag–S/F–Ag 98 to 180°). Through its 1 S and 3 F, Ag2 shares edges with 5 Ag, and corners with 10 Ag (Ag–F/S–Ag 70 to 164°). Through its 2 S and 3 F, Ag3 shares a face with 1 Ag, edges with 4 Ag, and corners with 12 Ag (Ag–F/S–Ag 70 to 180°).", "No lower state came from starting with parallel spins."]}, "run_times": {"relaxation_and_ground_state": ["The learned potential PET-MAD, first guess at the structure, which DFT may not use (11 atoms): 12 s on 4 vCPUs (AMD EPYC).", "r²SCAN single point (11 atoms, 60 k-points, spin-polarised): 25 s on 4 vCPUs (AMD EPYC).", "r²SCAN single point, 4 runs (11 atoms): from 8 s (196 k-points, light settings) to 19 s (540 k-points) on 16 vCPUs (AMD EPYC), summing to 53 s.", "r²SCAN relaxation (11 atoms, 224 k-points, 8 steps): 22 s on 16 vCPUs (AMD EPYC).", "r²SCAN single point with band energies (11 atoms, 280 k-points, bands at 682 k-points): 21 s on 16 vCPUs (AMD EPYC).", "Together these used 28 vCPU-minutes."]}}